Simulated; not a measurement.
{"formula": "K4Tl3MnO8", "space_group": "C2/m", "property": "orbital make-up of the electronic states", "method": {"name": "r²SCAN, with Löwdin's projections of the states", "program": "our DFT code", "known_error": "In our tests on 61 crystals, our DFT code and VASP agreed within 0.05 eV on a centre and 1 point on a share nine times in ten, but another choice of orbitals often changes a share by 10 to 60% of itself, and typically moves a centre by 0.1 eV, or by 0.3 for an early metal's d and 0.7 for a metal's p."}, "notes": ["Our DFT code projects the states on free atoms' orbitals, made orthogonal by Löwdin's method, and our own script averages over energy, so counts and shares are approximate.", "A shell's centre is the mean energy of the middle 80% of its filled states, over all its element's atoms, and its marks are the means around their 10% and 90% points. Its count includes its share of the bonds, so a formally empty shell has one too.", "What a shell has below the lowest energy that is counted, as in the 2s bands of N, O and F, is left out, so its count can be short.", "Energies are from the valence-band top, and states are counted down to −12 eV, or −17 for K 3p and Tl 6s. A shell may have gaps between its marks, so its centre is a mean and needn't be a level. Weight in a distant band can pull a mark far out, and the centre too.", "The shares of the highest filled and the lowest empty state are means over any states that are degenerate with them. Those within 0.3 eV can differ, since a flatter band nearby can outweigh that state.", "These states are calculated without spin–orbit coupling, which would split Tl 6p.", "The remaining notes are on the crystal's structure and ground state.", "r²SCAN can choose the wrong magnetic order, or give one to a crystal that really has none."], "caution": "Some of these results are doubtful; see the notes after them.", "values": {"filled_shells": {"K 3p": {"electrons_per_atom": 5.9, "centre_eV": -13.47, "lower_mark_eV": -14.2, "upper_mark_eV": -13.1}, "Tl 6s": {"electrons_per_atom": 0.8, "centre_eV": -6.05, "lower_mark_eV": -6.3, "upper_mark_eV": -5.1}, "Tl 6p": {"electrons_per_atom": 0.7, "centre_eV": -3.58, "lower_mark_eV": -5.2, "upper_mark_eV": -2.1}, "Mn 3d": {"electrons_per_atom": 4.9, "centre_eV": -2.93, "lower_mark_eV": -4.6, "upper_mark_eV": -0.7}, "O 2p": {"electrons_per_atom": 5.0, "centre_eV": -2.72, "lower_mark_eV": -5.1, "upper_mark_eV": -1.3}}, "shares_within_0.3_eV_of_the_valence_band_top_percent": {"O 2p": 49, "Mn 3d": 44, "Tl 6p": 2, "the rest": 4}, "shares_within_0.3_eV_of_the_conduction_band_bottom_percent": {"O 2p": 33, "Tl 6s": 19, "Mn 3d": 5, "the rest": 43}, "shares_of_the_highest_filled_state_percent": {"O 2p": 52, "Mn 3d": 43, "Tl 6p": 1, "the rest": 3}, "shares_of_the_lowest_empty_state_percent": {"O 2p": 29, "Tl 6s": 18, "Mn 3d": 5, "the rest": 49}}, "structure": {"cell": {"a": 11.483, "b": 6.892, "c": 7.232, "beta": 122.95}, "sites": [["K", "2a", 0, 0, 0], ["K", "2b", 0, 0.5, 0], ["K", "4e", 0.25, 0.25, 0], ["Tl", "2c", 0, 0, 0.5], ["Tl", "4f", 0.25, 0.25, 0.5], ["Mn", "2d", 0, 0.5, 0.5], ["O", "4i", 0.2319, 0, 0.6984], ["O", "4i", 0.3004, 0, 0.3202], ["O", "8j", 0.0194, 0.2601, 0.3098]], "relaxed_in": "r²SCAN", "starting_structure": "a calculated one from the Alexandria database"}, "ground_state": {"method": "r²SCAN", "program": "our DFT code", "energy_above_hull_meV_per_atom": 109, "magnetic_order": "antiferromagnetic", "kind_of_order_is_decided_in_this_method": false}, "notes_on_the_results": {"notes": ["The highest energy at which K 3p holds most of the states is −12.95 eV, and the next band begins 1.60 eV above that.", "The rest of the states lies in shells that aren't named, such as most elements' outer s, or in no orbital, as between the atoms. At the conduction-band bottom it is so large that the named shells are a poor description. Most metals' empty p shells aren't projected on, so their neighbours' counts and shares take in part of that weight.", "The remaining notes are on the crystal's structure and ground state.", "The magnetic order is undecided, since the lowest states are too close to rank with confidence.", "The gap depends on the order: in r²SCAN and on the same k-points, another state, with a net moment of 4.0 μB per formula unit, has a gap that is 0.21 eV narrower.", "Without a U, the gap in r²SCAN of a compound with moments on an open d shell can be several times too narrow."]}, "run_times": {"this_property": ["Our DFT code, r²SCAN single point with density of states (32 atoms, 60 k-points, 432-point k-mesh for the density of states, spin-polarised): 10 min on 16 vCPUs (Intel Xeon)."]}}